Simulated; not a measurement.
{"formula": "TiCo2Sn2", "space_group": "Pmmn", "property": "electric field gradients and quadrupole couplings", "method": {"name": "r²SCAN", "program": "dft", "known_error": "In our tests on 74 crystals, none a known magnet or with a U, 83 quadrupole couplings lay typically 10% from the measured ones, but small ones can be far off, and in four salts with nearly degenerate d orbitals Fe's Mössbauer splittings were mostly 1.6 to 3 times too large."}, "notes": ["The gradients are for atoms at rest. Vzz is the tensor's principal value of largest size. A coupling is the size of eQVzz/h, for the isotope's tabulated quadrupole moment Q (Stone, IAEA, INDC(NDS)-0833, 2021). A site's number counts its element's sites in the structure's order.", "Spin–orbit coupling is left out, which can move the gradients at and beside Sn. In our tests it moved some heavy elements' by next to nothing, and Bi's in Bi₂Se₃ by over half.", "The gradients are those of the magnetic state, whose order, uneven filling of the orbitals or slight distortion can give a site a gradient or an asymmetry that the structure's symmetry forbids. Where it makes a site's atoms differ, the largest is given. An NQR line leaves out the hyperfine field of that order, which would split it.", "The remaining notes are on the crystal's structure and ground state.", "r²SCAN puts the magnetic metals Cr, Fe and Co too low in energy beside many of their compounds, so one that has been made can seem unstable, most of all where that element is among its competing phases. r²SCAN puts grey tin, the reference for Sn, about 0.1 eV per atom too far below white tin, the metal (against the real difference in Mehl et al., arXiv:2010.07168). So a metal's formation energy can be about 0.1 eV too high for each Sn atom, as our fit to measured intermetallics also finds, with a wide scatter. That changes its energy above the hull only where elemental Sn is a competing phase.", "r²SCAN can give a metal moments that are too large, or that the real one lacks, and can choose the wrong order."], "caution": "Some of these results are doubtful; see the notes after them.", "values": {"sites": {"Ti": {"Vzz_1e21_V_per_m2": 3.73, "asymmetry": 0.94, "isotope": "49Ti", "quadrupole_coupling_size_MHz": 22.3, "highest_NQR_line_MHz": 4.31}, "Co1": {"Vzz_1e21_V_per_m2": -0.98, "asymmetry": 0.89, "Vzz_axis": "along c", "isotope": "59Co", "quadrupole_coupling_size_MHz": 9.93, "highest_NQR_line_MHz": 1.94}, "Co2": {"Vzz_1e21_V_per_m2": -1.91, "asymmetry": 0.9, "Vzz_axis": "along c (towards a neighbouring Co)", "isotope": "59Co", "quadrupole_coupling_size_MHz": 19.4, "highest_NQR_line_MHz": 3.79}, "Sn1": {"Vzz_1e21_V_per_m2": -9.02, "asymmetry": 0.96}, "Sn2": {"Vzz_1e21_V_per_m2": -12.2, "asymmetry": 0.24}}}, "structure": {"origin_choice": 2, "cell": {"a": 4.249, "b": 4.263, "c": 9.064}, "sites": [["Ti", "2a", 0.25, 0.25, 0.166], ["Co", "2b", 0.25, 0.75, 0.6781], ["Co", "2b", 0.25, 0.75, 0.9991], ["Sn", "2a", 0.25, 0.25, 0.4885], ["Sn", "2a", 0.25, 0.25, 0.8298]], "relaxed_in": "r²SCAN", "starting_structure": "a calculated one from the Alexandria database"}, "ground_state": {"method": "r²SCAN", "program": "dft", "energy_above_hull_meV_per_atom": 90, "magnetic_order": "ferromagnetic", "kind_of_order_is_decided_in_this_method": false}, "notes_on_the_results": {"notes": ["By Löwdin's projections, Co1's d orbitals hold 8.08 electrons, and dxy + dx²−y² − (dxz + dyz)/2 − dz² is −0.01, with z along the axis of Vzz; Co2's d orbitals hold 7.95 electrons, and dxy + dx²−y² − (dxz + dyz)/2 − dz² is −0.07, with z along the axis of Vzz. These counts move charge from anions to cations, so they compare only between sites with like neighbours, and to about 0.03 electron. A positive imbalance makes Vzz more positive, but uneven p orbitals, which aren't counted, often outweigh it.", "At Ti, Sn1 and Sn2, a coarser mesh of k-points may change the gradient by up to a quarter, or by 0.04 × 10²¹ V/m² where it is small.", "Where the asymmetry is near 1, Vzz's sign and axis say little.", "The remaining notes are on the crystal's structure and ground state.", "The magnetic order is undecided, since the lowest states are too close to rank with confidence."]}, "run_times": {"this_property": ["r²SCAN single point with electric field gradients, 2 runs (10 atoms, spin-polarised): 70 s (1,100 k-points) and 2.5 min (2,352 k-points) on 16 vCPUs (AMD EPYC).", "r²SCAN single point (10 atoms, 512 k-points, spin-polarised): 51 s on 16 vCPUs (AMD EPYC).", "Together these used 72 vCPU-minutes."]}}